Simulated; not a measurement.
{"film": "amorphous In–Ga–Zn oxide (In:Ga:Zn = 3:1:1)", "defect": "an added H₂ molecule", "series": "H₂ molecules in amorphous In–Ga–Zn oxide (In:Ga:Zn = 3:1:1), from site to site", "method": "Plane-wave PAW DFT in our DFT code, at the one k-point (¼, ¼, ¼) and at the film's own fixed lattice. r²SCAN found the structures, with the middle of a smooth cutoff at 330 eV in the searches and then at 540 eV. HSE06, DD-PBE0 and HISS are single points at those structures, at 510 eV. DD-PBE0 has 1/ε∞ = 0.26 of exact exchange, by the film's calculated ε∞, and HISS is a double range-separated hybrid. An even number of electrons was relaxed without spin, and then tested for a lower magnetic state in r²SCAN, but in the hybrids only at saddles with a narrow gap. \"HSE06, relaxed\" is no single point, but has each structure converged again in HSE06. At each charge DFT relaxed starting structures about the site, and for a full shell that stayed there a learned potential proposed more. The lowest form at the site was taken, which needn't be the lowest in the cell. Where hops were searched, it then settled, step by step, into any lower minimum that it reaches with its electrons kept, either over less than 0.2 eV or, if that minimum is no hop away, by a way no higher than its lowest hop. Values are for the settled form unless they say otherwise. Only intact H₂ was searched, and a split pair may lie lower. Its turning is treated as a harmonic vibration, which is crude in a wide void. A formation energy has the Fermi level at the conduction edge, counts O from ½O₂ and H from ½H₂ at rest, and has Kumagai and Oba's correction for a charge's images. A level (q/q′) is the Fermi level at which those charges tie. Levels are counted from the same method's conduction edge in the perfect cell, with its atoms at rest, so a negative one is in the gap and a positive one in the band. That edge is at Γ, from a 2×2×2 mesh. Electrons that spread over more than a quarter of the atoms are the band's, and give no value. Atoms' shares and charges, lengths and harmonic wavenumbers are r²SCAN's. A free energy adds the ideal gas and three modes for each atom that comes or goes, and no other change in the film's vibrations or edges. To see whether the glass itself had relaxed, each full shell's form was undone, with any missing O put back in the best of up to 25 holes. A form one hop away wasn't, and may include such a gain. It's the end of one of the lowest few hops, and others may end lower. In, Ga and Zn count as bonded to O within 2.65, 2.35 and 2.5 Å, and to H within 2.45, 2.2 and 2.25. A bond to O is broken or made if it passes that by 0.15 Å on both sides. Coordinates are in Å from the O, the vacant site, the H or the middle of two H.", "film's_making": "The film is modelled by 8 cubic, periodic and stoichiometric cells of 168 atoms, with no surface and no hydrogen of their own. A learned potential cooled each from a melt, at 10 K/ps from 1,900 to 700 K, at no pressure. r²SCAN relaxed the cells to zero pressure, though a cube keeps a shear stress of about 1 GPa, and aged them: it put a vacancy (neutral, and +2) or a proton at each O, or a hydride beside each metal atom, relaxed, undid that and relaxed again, and kept any form that was over 0.04 eV lower with no O–O or metal–metal bond. A wider search can still find lower ones. A sputtered or ALD film isn't made so, and its structure may differ.", "known_errors": "At 34 sites r²SCAN's search was repeated with twice the effort and another seed. Of their 60 forms, 49 kept their energy within 0.05 eV. Seven came out lower, by up to 0.4 eV (about 30% of r²SCAN's gap), and four higher, by up to 0.75. Forms in five compositions were relaxed again in cells eight times as large, in r²SCAN at the lower cutoff and with no new search. Some bare vacancies then gave their electrons to the band, and fell by 0.4 to 1.5 eV (30% of r²SCAN's gap or more), so the small cell can hold forms that a film wouldn't. They were all three neutral ones whose filled level lay within 0.3 eV of the conduction edge, three of 13 from there to 0.7, and seven of nine at +1 within 0.6, but none of 13 deeper forms. With electrons kept at the defect, 39 levels moved by 0.05 eV (root mean square; 4% of that gap), and 81 formation energies by 0.06, but 20 others, in which more than five atoms move over 0.5 Å, by 0.18 (15%). At the same structures, 16 r²SCAN levels differed in VASP by 0.04 eV, and 40 formation energies by 0.07 (root mean squares; 3 and 5% of the gap). From each method's conduction edge, 29 levels lay on average 0.57 eV higher in r²SCAN than in the RPA with G₀W₀'s edge, and 0.40 higher in HSE06 (19 and 14% of G₀W₀'s gap). DD-PBE0's and HISS's differed from the RPA's by 2 and 5% of it (root mean squares), though their gaps are 17% wider.", "lab_check": "We found no measured energy of H₂ in such a film, so that is unchecked. In crystalline ZnO, r²SCAN's harmonic H–H stretch was 1.4% under the one that measured lines imply.", "cell": {"atoms": "In42 Ga14 Zn14 O98", "side_Å": 13.07, "film's_density_g/cm³": 6.27}, "site": "cell 5, site 159, an O that was chosen beside its cell's widest void", "cell's_gap_eV": {"r²SCAN": 1.24, "HSE06": 2.33, "DD-PBE0": 3.11, "HISS": 3.23, "HSE06, relaxed": 2.39}, "charges": [{"charge": "0", "starting_structures": "33, of which 4 went to another place or bonding", "hydrogen_is": "H₂", "hydrogen": [{"nearest_O_Å": 2.244, "other_H_Å": 0.746, "Bader_charge_e": -0.04}, {"nearest_O_Å": 2.347, "other_H_Å": 0.746, "Bader_charge_e": 0.02}], "from_the_chosen_site_Å": 2.62, "film's_change": {"furthest_move": "O by 0.15 Å"}, "atoms_within_3.5_Å_xyz": "H 0.20 0.06 -0.31; H -0.20 -0.06 0.31; O 0.20 0.75 2.47; O 1.82 -1.47 1.12; O 2.01 0.23 -1.63; O -2.62 -0.55 0.09; O -1.13 -0.87 -2.33; In -2.22 0.89 -1.36; O -1.58 2.33 0.15; In 2.17 0.57 1.81; In -1.85 -2.24 -0.80; In 2.55 -1.50 -0.76; In 0.58 0.33 -3.08; In -1.64 1.59 2.26; O -0.72 1.88 -2.51; O 2.04 2.49 0.66; In -0.08 3.28 -1.09", "H's_wavenumbers_cm⁻¹": [4310, 592, 532, 436, 406, 253], "formation_energy_eV": {"r²SCAN": 0.25, "HSE06": 0.34, "DD-PBE0": 0.33, "HISS": 0.26, "HSE06, relaxed": 0.35}, "to_add_for_a_free_energy_eV": {"for its H, against 0.05 bar of H₂": {"100 °C": 0.61, "250 °C": 0.82, "400 °C": 1.02}}}], "note_on_the_runs": "A run of rough relaxations has up to four, with the time of all and the steps of the longest.", "run_times": ["rough r²SCAN relaxations of a search, in our DFT code, 11 runs (168 to 170 atoms): 42 to 518 s each on 8 vCPUs (AMD EPYC).", "relaxations with a learned potential, and not DFT (170 atoms): 7 s on one shared H100.", "r²SCAN relaxation and single point, in our DFT code, 2 runs (168 to 170 atoms): 233 to 273 s each on 8 vCPUs (AMD EPYC).", "single points in HSE06, DD-PBE0, HISS, with the search for lower states, in our DFT code, 2 runs (168 to 170 atoms): 41 to 42 s each on one H200.", "HSE06 relaxation and single point, in our DFT code, 2 runs (168 to 170 atoms): 20 to 29 s each on one H200.", "r²SCAN force constants by finite differences, in our DFT code (170 atoms): 445 s on 8 vCPUs (AMD EPYC).", "the molecule H₂ in each method, in our DFT code (2 atoms): 46 s on one H200.", "single points in r²SCAN, HSE06, DD-PBE0, HISS, with the search for lower states, in our DFT code (168 atoms): 120 s on one H200.", "single points in HSE06, with the search for lower states, in our DFT code (168 atoms): 38 s on one H200."]}